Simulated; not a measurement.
{"formula": "CrTa2O5N", "space_group": "Pmn2_1", "property": "altermagnetism and spin splitting", "method": {"name": "r²SCAN+U (U = 1 eV on Cr)", "program": "dft", "known_error": "Its classing of a given order agreed with a second analysis for all 137 antiferromagnets in our tests, so it is as sure as the calculated order and structure."}, "notes": ["These values belong to the calculated collinear order, which may well not be the real one, and another order would have others.", "In the calculated order, spins are opposed in half of the Cr–Cr pairs at 4.69 Å and in half at 5.66 Å. The real crystal's pattern can be another.", "The values leave out spin–orbit coupling.", "The remaining notes are on the crystal's structure and ground state.", "In our tests on oxides, the gap in r²SCAN with a U missed measured ones by 0.5 eV on average, and was about as often too wide as too narrow.", "r²SCAN+U can choose the wrong magnetic order, or give one to a crystal that really has none."], "structure": {"cell": {"a": 9.17, "b": 4.692, "c": 4.696}, "sites": [["Cr", "2a", 0, 0.2483, 0], ["Ta", "4b", 0.1621, 0.7438, 0.4799], ["O", "2a", 0, 0.943, 0.694], ["O", "4b", 0.1678, 0.0529, 0.1956], ["O", "4b", 0.1686, 0.4458, 0.8037], ["N", "2a", 0, 0.5497, 0.3017]], "relaxed_in": "r²SCAN+U (U = 1 eV on Cr)", "starting_structure": "a calculated one from the Alexandria database"}, "values": {"is_altermagnet": false, "largest_spin_moment_within_a_sphere_μB": 2.45, "best_other_order_less_best_altermagnet_meV_per_magnetic_atom": -1.4}, "ground_state": {"method": "r²SCAN+U", "program": "dft", "energy_above_hull_meV_per_atom": 41, "magnetic_order": "antiferromagnetic"}, "notes_on_the_results": {"notes": ["It isn't an altermagnet, since a translation takes one spin's atoms to the other's, which makes the two spins' bands the same at every k-point. Of the orders that were searched, the best altermagnet lies 1.4 meV per Cr higher. That compares the best order of each sort on the structure and k-points of the search's rougher runs, and so leaves out what each gains by relaxing."]}}